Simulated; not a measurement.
{"formula": "YInTe2", "space_group": "C2/m", "property": "Bader charges", "method": {"name": "r²SCAN+rVV10, with Bader's analysis of the density", "program": "our DFT code", "known_error": "In our tests on over 100 crystals, our DFT code's and VASP's mean charges of an element differed by 0.01 e in the median, and by about 0.3 e at most, in perchlorates, where our DFT code's match a calculation with all the electrons."}, "notes": ["A Bader charge is not an oxidation state: in a salt it's usually smaller, and in an alloy it also counts how the atoms share the space.", "Our own script averages the atoms' charges, and gives any maximum of the density on a bond between two like atoms of a non-metal or metalloid to those atoms.", "The values leave out spin–orbit coupling.", "The remaining notes are on the crystal's structure and ground state.", "Without spin–orbit coupling, a narrow gap in r²SCAN+rVV10 of a compound of Sb, Te, Hg or Tl can be too wide as well as too narrow.", "With spin–orbit coupling a gap in r²SCAN+rVV10 is usually too narrow, so it needn't be nearer the real one than the gap without."], "values": {"mean_charges_e": {"Y": 1.84, "In": 0.54, "Te": -1.19}, "mean_basin_volumes_Å3": {"Y": 16.5, "In": 30.9, "Te": 44.9}}, "structure": {"cell": {"a": 16.956, "b": 4.356, "c": 7.592, "beta": 100.57}, "sites": [["Y", "4i", 0.2483, 0, 0.2505], ["In", "4i", 0.4803, 0, 0.6982], ["Te", "4i", 0.143, 0, 0.5398], ["Te", "4i", 0.3559, 0, 0.9612]], "relaxed_in": "r²SCAN+rVV10", "starting_structure": "a calculated one from the Alexandria database"}, "ground_state": {"method": "r²SCAN+rVV10", "program": "our DFT code", "energy_above_hull_meV_per_atom": 50, "magnetic_order": "none"}, "notes_on_the_results": {"notes": ["The remaining notes are on the crystal's structure and ground state.", "Another structure of this formula, one built by analogy with a form of TlYTe₂, in space group R-3m, lies 31 meV per atom below the crystal."]}, "run_times": {"this_property": ["Our DFT code, r²SCAN+rVV10 single point with Bader charges (8 atoms, 162 k-points): 29 s on 4 vCPUs (AMD EPYC)."]}}